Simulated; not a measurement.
{"formula": "K2CeSi6O15", "space_group": "C2/c", "property": "electric field gradients and quadrupole couplings", "method": {"name": "r²SCAN", "program": "dft", "known_error": "In our tests on 74 crystals, 83 quadrupole couplings of various elements lay typically 10% from the measured ones, and within 25% four times in five, though small ones can be far off."}, "notes": ["The gradients are for atoms at rest. Vzz is the tensor's principal value of largest size. A coupling is the size of eQVzz/h, for the isotope's tabulated quadrupole moment Q (Stone, IAEA, INDC(NDS)-0833, 2021). A site's number counts its element's sites in the structure's order.", "Spin–orbit coupling is left out, which can move the gradients at and beside Ce. In our tests it moved some heavy elements' by next to nothing, and Bi's in Bi₂Se₃ by over half.", "The remaining notes are on the crystal's structure and ground state.", "The gap in r²SCAN is typically 20 to 30% too narrow, by our tests."], "values": {"sites": {"K": {"Vzz_1e21_V_per_m2": 1.18, "asymmetry": 0.51, "Vzz_axis": "at 89° to its shortest bond (to O)", "isotope": "39K", "quadrupole_coupling_size_MHz": 1.72, "highest_NQR_line_MHz": 0.897}, "Ce": {"Vzz_1e21_V_per_m2": 8.3, "asymmetry": 0.28}, "Si1": {"Vzz_1e21_V_per_m2": -2.56, "asymmetry": 0.15}, "Si2": {"Vzz_1e21_V_per_m2": -2.55, "asymmetry": 0.36}, "Si3": {"Vzz_1e21_V_per_m2": -2.45, "asymmetry": 0.18}, "O1": {"Vzz_1e21_V_per_m2": 7.88, "asymmetry": 0.22, "isotope": "17O", "quadrupole_coupling_size_MHz": 4.88, "highest_NQR_line_MHz": 1.45}, "O2": {"Vzz_1e21_V_per_m2": 4.35, "asymmetry": 0.24, "isotope": "17O", "quadrupole_coupling_size_MHz": 2.69, "highest_NQR_line_MHz": 0.798}, "O3": {"Vzz_1e21_V_per_m2": 4.48, "asymmetry": 0.42, "isotope": "17O", "quadrupole_coupling_size_MHz": 2.77, "highest_NQR_line_MHz": 0.805}, "O4": {"Vzz_1e21_V_per_m2": 8.72, "asymmetry": 0.17, "isotope": "17O", "quadrupole_coupling_size_MHz": 5.4, "highest_NQR_line_MHz": 1.61}, "O5": {"Vzz_1e21_V_per_m2": 4.42, "asymmetry": 0.09, "isotope": "17O", "quadrupole_coupling_size_MHz": 2.73, "highest_NQR_line_MHz": 0.819}, "O6": {"Vzz_1e21_V_per_m2": 8.78, "asymmetry": 0.16, "isotope": "17O", "quadrupole_coupling_size_MHz": 5.44, "highest_NQR_line_MHz": 1.62}, "O7": {"Vzz_1e21_V_per_m2": 9.32, "asymmetry": 0.08, "isotope": "17O", "quadrupole_coupling_size_MHz": 5.77, "highest_NQR_line_MHz": 1.73}, "O8": {"Vzz_1e21_V_per_m2": 8.03, "asymmetry": 0.4, "isotope": "17O", "quadrupole_coupling_size_MHz": 4.97, "highest_NQR_line_MHz": 1.45}}}, "structure": {"cell": {"a": 17.609, "b": 8.726, "c": 11.868, "beta": 132.15}, "sites": [["K", "8f", 0.0771, 0.1749, -0.0013], ["Ce", "4e", 0, 0.166, 0.25], ["Si", "8f", 0.0958, 0.4673, 0.7732], ["Si", "8f", 0.1651, 0.2618, 0.6444], ["Si", "8f", 0.225, 0.0307, 0.8777], ["O", "4e", 0, 0.6067, 0.25], ["O", "8f", 0.0809, 0.3527, 0.2426], ["O", "8f", 0.0916, 0.149, 0.5027], ["O", "8f", 0.0952, 0.3727, 0.6548], ["O", "8f", 0.1064, 0.021, 0.7929], ["O", "8f", 0.202, 0.4245, 0.9436], ["O", "8f", 0.2364, 0.3695, 0.6372], ["O", "8f", 0.2443, 0.1648, 0.8027]], "relaxed_in": "r²SCAN", "starting_structure": "a measured one from the Crystallography Open Database"}, "ground_state": {"method": "r²SCAN", "program": "dft", "energy_above_hull_meV_per_atom": 0, "magnetic_order": "none"}, "run_times": {"this_property": ["r²SCAN single point with electric field gradients (48 atoms, 72 k-points): 34 s on 16 vCPUs (AMD EPYC)."]}}